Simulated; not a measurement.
{"property": "XPS core-level shifts at a defect", "host": "β-Si₃N₄", "formula": "Si3N4", "space_group": "P6_3/m", "defect": "C on a site of Si next to P on a site of Si", "symbol": "C_Si–P_Si(-3)", "charge": -3, "series": ["Core-level shifts of C in β-Si₃N₄", "Core-level shifts of P in β-Si₃N₄", "Core-level shifts of the host's atoms around a guest on a site of Si next to P on a site of Si in β-Si₃N₄"], "method": "Every value is calculated by DFT, and not measured, in the plane-wave PAW program VASP 6.6.1. The cell has 168 sites, on a lattice from r²SCAN in our DFT code, with one mean-value k-point, a cutoff of 410 eV and the PAW files C, N, P_GW and Si_GW. The start is the lowest state of this charge in an earlier search of many sites, shapes and spins, in r²SCAN and HSE06. Its relaxation is in the meta-GGA r²SCAN, as a closed shell. That state's bonds, charges and core levels are used to choose at most three atoms, within 5.5 Å of the defect. On that structure, r²SCAN, the screened hybrid HSE06 and the GGA PBEsol give each one's binding energy as the difference of two total energies (ΔSCF), without and with a whole core hole. Its electron leaves the cell, the valence electrons relax, and the atoms and the other core electrons are held. The hole has no spin, and there is no spin–orbit coupling. Such an energy holds a constant of the PAW file, so only its shift is given, from a reference in the same supercell. Our own code aligns each cell with the perfect one by its far atoms' core levels, and takes out the potential of a charged defect's images, as Kumagai and Oba's point charges (Phys. Rev. B 89, 195205) in the crystal's calculated static permittivity. Bader charges are from critic2, with the smooth valence density summed in the whole density's basins, so they can differ from all-electron ones. The warm-ups start from neutral atoms' density, which in a charged cell draws a harmless warning from VASP's mixer (BRMIX).", "definitions": "A positive shift is to a higher binding energy. It's that between two peaks of one sample, with one Fermi level, in the limit of few defects. A defect that moves the Fermi level also moves all the peaks together, which isn't counted. A charged defect's own potential is counted, with no screening by free carriers or by a nearby defect of the other sign. The initial-state part is from the Kohn–Sham core level in the ground state, and the screening part is the rest, which is negative where the electrons screen the hole better than at the reference. The final state is the one that an SCF with a closed shell reached, and there are no satellites, widths or intensities. Few atoms lie beside a dilute defect, so a shift doesn't show that its peak could be seen. A small v is a vacancy.", "lab_check": "This method missed its lab check, whose mark was a mean miss of 25%. On 36 shifts of a host's atom with one or two known bonds changed, r²SCAN's mean miss was 0.63 eV, or 56% of the measured shifts' mean size (59% in HSE06 and 52% in PBEsol). Of the 34 that were measured at 0.3 eV or more, it gave 33 the right sign and 1 almost no shift, but it gave the smaller shift of Si–H in silicon the wrong sign. All are lines of O, C, Si, Ge or As, so no metal's line was checked, and none was measured at a lone defect in a bulk crystal. They are of the same bond at a surface, at an interface or in a film, where its strain, screening and charge differ. Our shift was too large in 13 of the 14 where our defect was charged (mostly O–H), and too small in 15 of the 22 where it was neutral. On 6 shifts between two forms of a guest, mostly in heavily doped or implanted samples, r²SCAN's mean miss was 2.55 eV (89%), with every sign right. Most of that miss is from two shifts in SiO₂ between forms of opposite charge, which it made about 2.5 times too large.", "known_error": "In our tests in r²SCAN, a cell about twice as large moved 35 shifts at 16 charged defects by a mean 0.02 eV (1.5% of their mean size) and at most 0.08, and 12 shifts at 6 neutral ones by a mean 0.04 eV (6%) and at most 0.15, at a deep defect in silicon. A cutoff of 600 eV with harder PAW files for the light elements moved 20 shifts by a mean 0.01 eV (0.7%). Like atoms' core levels in the perfect cells differ by up to 0.04 eV, and mostly by under 0.01, so a shift of under 0.1 eV means little. Searching 61 defects again, with three times the random moves, found a lower state at 7 of their 183 stable charges (4%).", "notes": ["In our tests on a few gas molecules, the frozen core of this PAW file for P made P 2p shifts about 8% larger than all-electron ΔSCF's in PySCF."], "lines": [{"line": "C 1s", "atom": "C1", "which": "the defect's own C", "neighbours_in_r²SCAN": "2 N at 1.50 to 1.53 Å, 1 P at 1.79 Å and 1 Si at 1.90 Å", "Bader_charge_in_r²SCAN_e": -0.55, "against": "the line of C_Si(0) in the same crystal", "shift_eV": {"r²SCAN": -6.21, "HSE06": -6.32, "PBEsol": -5.93}, "agreement_between_methods": "The three methods agree on the sign. They span 0.39 eV, or 6% of their mean size.", "parts_in_r²SCAN_eV": {"initial_state": -6.07, "screening": -0.14}, "alignment_and_images_included_in_r²SCAN_eV": -1.21, "reference_sites_in_r²SCAN": [{"neighbours": "4 N at 1.52 to 1.54 Å", "Bader_charge_e": 1.2}]}, {"line": "P 2p", "atom": "P2", "which": "the defect's own P", "neighbours_in_r²SCAN": "3 N at 1.53 to 1.72 Å and 1 C at 1.79 Å", "Bader_charge_in_r²SCAN_e": 3.29, "against": "the line of P_Si(+1) in the same crystal", "shift_eV": {"r²SCAN": -3.75, "HSE06": -3.77, "PBEsol": -3.6}, "agreement_between_methods": "The three methods agree on the sign. They span 0.17 eV, or 5% of their mean size.", "parts_in_r²SCAN_eV": {"initial_state": -3.65, "screening": -0.1}, "alignment_and_images_included_in_r²SCAN_eV": -1.71, "reference_sites_in_r²SCAN": [{"neighbours": "4 N at 1.65 to 1.66 Å", "Bader_charge_e": 3.45}]}, {"line": "N 1s", "atom": "N5", "which": "the N whose bonds the defect changes most, or one of several such, which is on or near a site of its own, 1.5 Å from the nearest part of the defect", "neighbours_in_r²SCAN": "1 P at 1.53 Å and 1 Si at 1.64 Å", "Bader_charge_in_r²SCAN_e": -2.16, "against": "the line of N on the same kind of site in the perfect crystal", "shift_eV": {"r²SCAN": -3.04, "HSE06": -3.1, "PBEsol": -2.94}, "shift_from_the_mean_line_of_all_its_sites_eV": {"r²SCAN": -2.93, "HSE06": -3.0, "PBEsol": -2.84}, "agreement_between_methods": "The three methods agree on the sign. They span 0.16 eV, or 5% of their mean size.", "parts_in_r²SCAN_eV": {"initial_state": -2.91, "screening": -0.13}, "alignment_and_images_included_in_r²SCAN_eV": -1.27, "reference_sites_in_r²SCAN": [{"is_this_atom's": true, "share": 0.75, "neighbours": "3 Si at 1.73 to 1.74 Å", "Bader_charge_e": -2.31, "shift_from_the_mean_eV": 0.1}, {"share": 0.25, "neighbours": "3 Si at 1.73 Å", "Bader_charge_e": -2.31, "shift_from_the_mean_eV": -0.3}]}], "structure_in_r²SCAN": {"shape": "One C lies between the sites, with 2 N at 1.50 to 1.53 Å, 1 P at 1.79 Å and 1 Si at 1.90 Å. One P lies 0.94 Å from a 4-fold site of Si, with 3 N at 1.53 to 1.72 Å and 1 C at 1.79 Å. A 4-fold site of Si is empty, 1.36 Å from the C and 2.10 Å from the P. Those two atoms are 1.79 Å apart.", "largest_force_eV_per_Å": 0.02, "triplet_above_the_closed_shell_at_this_structure_and_k_point_eV": 3.5, "nearest_and_most_shifted_atoms": {"columns": "atom, x, y and z (Å from the defect's middle), Bader charge (e), and initial-state shift (eV; C 1s, N 1s, P 2p and Si 2p) from its own site in the perfect crystal, or for one of the defect's own atoms from its reference", "rows": ["C1 -0.626 -0.333 0.362 -0.55 -6.07", "P2 0.150 0.040 -1.212 +3.29 -3.65", "N3 0.203 -1.424 0.980 -1.85 -1.24", "N4 -1.055 1.039 0.877 -1.88 -1.12", "N5 1.505 0.646 -0.845 -2.16 -2.91", "N6 0.161 -1.461 -1.951 -2.25 -0.52", "N7 -1.109 0.954 -1.935 -2.24 -0.70", "Si8 -1.408 -2.009 0.786 +3.06 -1.76", "N9 1.413 0.732 2.453 -2.21 -3.80", "Si10 -1.997 1.479 -0.521 +3.06 -1.20", "N11 -2.419 -1.974 -0.702 -2.31 -1.61", "N12 1.357 0.778 -3.641 -2.23 -3.51", "N13 -2.228 -1.687 2.318 -2.31 -1.35", "Si14 0.524 0.302 3.732 +3.08 -2.26", "Si15 -1.438 -2.209 -2.073 +3.07 -1.14", "Si16 1.619 -2.360 0.871 +3.07 -1.30", "Si17 2.648 1.768 2.303 +3.07 -2.19", "Si18 2.681 1.768 -0.651 +3.09 -1.81", "Si19 0.520 0.304 -4.942 +3.08 -2.07", "Si20 2.645 1.777 -3.531 +3.07 -2.00"]}, "references": {"C_Si(0)": "One C lies on a 4-fold site of Si, with 4 N at 1.52 to 1.54 Å.", "P_Si(+1)": "One P lies on a 4-fold site of Si, with 4 N at 1.65 to 1.66 Å."}, "primitive_cell_Å": ["0.0000 0.0000 -2.9061", "3.8027 -6.5865 0.0000", "-7.6055 0.0000 0.0000"], "supercell_matrix": [[0, 2, 1], [0, 1, -1], [-4, -1, 0]], "nearest_image_Å": 13.2}, "run_times": ["r²SCAN relaxation in VASP, with core levels and a triplet's single point, 2 runs (168 atoms): 785 to 1,026 s each on 16 vCPUs (AMD EPYC).", "r²SCAN relaxation of the perfect cell in VASP, with core levels and Bader charges (168 atoms): 447 s on 16 vCPUs (AMD EPYC).", "r²SCAN relaxation in VASP, with core levels, a triplet's single point and Bader charges (168 atoms): 821 s on 16 vCPUs (AMD EPYC).", "r²SCAN single point in VASP, and its Bader charges in critic2, 4 runs (168 atoms): 211 to 317 s each on 16 vCPUs (AMD EPYC, Intel Xeon).", "r²SCAN single points without a core hole and with each, in VASP, from a semilocal warm-up, 4 runs (168 atoms): 357 to 879 s each on 16 vCPUs (AMD EPYC, Intel Xeon).", "HSE06 single point without a core hole, in VASP, from a semilocal warm-up, 4 runs (168 atoms): 534 to 919 s each on 16 vCPUs (AMD EPYC, Intel Xeon).", "HSE06 single point with a core hole, in VASP, from a semilocal warm-up, 7 runs (168 atoms): 565 to 1,046 s each on 16 vCPUs (AMD EPYC, Intel Xeon).", "PBEsol single points without a core hole and with each, in VASP, from a semilocal warm-up, 4 runs (168 atoms): 196 to 635 s each on 16 vCPUs (AMD EPYC, Intel Xeon).", "PBEsol single point without a core hole, in VASP, from a semilocal warm-up (168 atoms): 168 s on 16 vCPUs (AMD EPYC)."]}